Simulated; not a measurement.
{"formula": "In3AlAs4", "space_group": "P-43m", "property": "surface energy and band edges", "of": {"face": "(1 1 0)", "terminations": ["As, with 2 In at 0.09 Å beneath it as cut", "InAlAs2, with As at 2.02 Å beneath it as cut"]}, "method": {"name": "r²SCAN+rVV10 on a slab, with HSE06 for the band edges that are marked so", "program": "dft", "known_error": "In our tests on ten faces, ionisation energies were on average 0.4 eV off in HSE06 and 0.8 in r²SCAN, and up to 1.1 and 1.7 too low (MgO), and seven faces' affinities 0.3 and 0.4 eV off on average, and up to 0.9 and 1.2; the surface energy is untested."}, "notes": ["The cut breaks 5.9 In–As (2.63 Å) and 2.0 Al–As (2.47 Å) bonds per nm², for the two new faces together.", "The slab's two sides differ, so its energy and stress are their means, and any pair of numbers is in the order of the terminations.", "The slab is bare and stoichiometric. A learned potential (PET-OMat) chose its cut and starting positions, from which r²SCAN+rVV10 relaxed it, with its middle held. A reconstruction may have been missed."], "caution": "The crystal's structure or ground state is in some doubt; see the notes after the results.", "structure": {"cell": {"a": 5.972}, "sites": [["In", "3c", 0, 0.5, 0.5], ["Al", "1a", 0, 0, 0], ["As", "4e", 0.2391, 0.2391, 0.2391]], "relaxed_in": "r²SCAN+rVV10", "starting_structure": "an ordered model of a disordered alloy, made by putting other elements into a structure from the Materials Project or the Crystallography Open Database and relaxing it with the learned potential PET-OMat", "slab": {"atoms": 40, "thickness_A": 21.1, "surface_cell": {"a": 5.97, "b": 8.45, "gamma": 90.0}}}, "values": {"mean_surface_energy_J_per_m2": 0.75, "ionisation_energy_eV": [5.23, 5.31], "electron_affinity_eV": [4.49, 4.57], "ionisation_energy_hse06_eV": [5.36, 5.45], "electron_affinity_hse06_eV": [4.32, 4.41], "mean_tensile_surface_stress_averaged_over_directions_N_per_m": 0.6, "outer_atoms_move_out_from_slab_middle_A": [{"As": 0.23}, {"Al": -0.5, "In": -0.42, "As": 0.29}]}, "ground_state": {"method": "r²SCAN+rVV10", "program": "dft", "energy_above_hull_meV_per_atom": 8, "magnetic_order": "none"}, "notes_on_the_results": {"notes": ["The remaining notes are on the crystal's structure and ground state.", "At its size, the gap in r²SCAN+rVV10 is typically 20 to 40% too narrow, by our tests, and can be under half the real one."]}, "run_times": {"this_property": ["The learned potential PET-OMat, first guess at the structure, which DFT may not use (8 atoms): 8 s on 4 vCPUs (Intel Xeon).", "The learned potential PET-OMat, screening and relaxations of candidate slabs, 4 runs (at most 128 atoms): from 69 s (1 face) to 5.0 min (9 faces) on 16 vCPUs (AMD EPYC), summing to 9.0 min.", "r²SCAN+rVV10 single point, 22 runs: from 14 s (24 atoms, 25 k-points, cell with vacuum) to 7.8 min (96 atoms, 25 k-points, cell with vacuum) on 16 vCPUs (AMD EPYC), summing to 38 min.", "r²SCAN+rVV10 single point, 8 runs: from 10 s (8 atoms, 150 k-points) to 67 s (8 atoms, 931 k-points) on 4 vCPUs (AMD EPYC), summing to 3.9 min.", "r²SCAN+rVV10 relaxation in a fixed cell, 11 runs (cell with vacuum): from 12 s (32 atoms, 16 k-points, 2 steps) to 6.0 min (64 atoms, 4 k-points, 21 steps) on 16 vCPUs (AMD EPYC), summing to 24 min.", "r²SCAN+rVV10 single point with band energies, 5 runs (cell with vacuum): from 29 s (32 atoms, 25 k-points, bands at 20 k-points) to 9.6 min (96 atoms, 25 k-points, bands at 14 k-points) on 16 vCPUs (AMD EPYC), summing to 19 min.", "r²SCAN+rVV10 single point with band energies (8 atoms, 5×5×5 k-mesh, bands at 1 k-point): 7 s on 4 vCPUs (AMD EPYC).", "HSE06 single point (8 atoms, 5×5×5 k-mesh): 11 s on 16 vCPUs (AMD EPYC).", "HSE06 single point, 3 runs (cell with vacuum): from 4.6 min (24 atoms, 9 k-points) to 12 min (32 atoms, 6 k-points) on 16 vCPUs (AMD EPYC), summing to 23 min.", "HSE06 single point, 2 runs (64 atoms, 4 k-points, cell with vacuum): 66 min to 3.2 h each on 32 vCPUs.", "Together these used 169 vCPU-hours.", "These runs were for 6 cuts of its faces together."]}}